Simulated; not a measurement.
{"formula": "Na4(O2)F5", "space_group": "C2/m", "property": "Bader charges", "method": {"name": "r²SCAN, with Bader's analysis of the density", "program": "our DFT code", "known_error": "In our tests on over 100 crystals, our DFT code's and VASP's mean charges of an element differed by 0.01 e in the median, and by about 0.3 e at most, in perchlorates, where our DFT code's match a calculation with all the electrons."}, "notes": ["Sites are numbered by element in the order of the structure's list, and are given only where an element's atoms differ by 0.05 e or more.", "A Bader charge is not an oxidation state: in a salt it's usually smaller, and in an alloy it also counts how the atoms share the space.", "Our own script averages the atoms' charges, and gives any maximum of the density on a bond between two like atoms of a non-metal or metalloid to those atoms.", "The remaining notes are on the crystal's structure and ground state.", "r²SCAN can choose the wrong magnetic order, or give one to a crystal that really has none."], "caution": "The crystal's structure or ground state is in some doubt; see the notes after the results.", "structure": {"cell": {"a": 11.514, "b": 3.336, "c": 8.167, "beta": 120.82}, "sites": [["Na", "4i", 0.2081, 0, 0.2976], ["Na", "4i", 0.4117, 0, 0.1062], ["O", "4i", 0.0088, 0, 0.5762], ["F", "2a", 0, 0, 0], ["F", "4i", 0.2113, 0, 0.8221], ["F", "4i", 0.377, 0, 0.6152]], "relaxed_in": "r²SCAN", "starting_structure": "a calculated one from the Alexandria database"}, "values": {"mean_charges_e": {"Na": 0.9, "O": 0.18, "F": -0.79}, "charges_of_unlike_sites_e": {"F1": -0.89, "F2": -0.76, "F3": -0.78}, "mean_basin_volumes_Å3": {"Na": 8.1, "O": 10.7, "F": 16.2}}, "ground_state": {"method": "r²SCAN", "program": "our DFT code", "energy_above_hull_meV_per_atom": 53, "magnetic_order": "ferromagnetic", "kind_of_order_is_decided_in_this_method": false}, "notes_on_the_results": {"notes": ["The remaining notes are on the crystal's structure and ground state.", "The magnetic order is undecided, since the lowest states are too close to rank with confidence.", "The gap depends on the order: in r²SCAN and on the same k-points, another state, with opposed spins and no net moment, has a gap that is 0.06 eV wider.", "Where a spin is spread over several atoms, as here, the gap in r²SCAN was typically about half of HSE06's in our tests."]}, "run_times": {"this_property": ["Our DFT code, r²SCAN single point with Bader charges (11 atoms, 384 k-points, spin-polarised): 27 s on 16 vCPUs (Intel Xeon)."]}}